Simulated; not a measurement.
{"formula": "BaCd2F7", "space_group": "I4/mmm", "property": "electric field gradients and quadrupole couplings", "method": {"name": "r²SCAN", "program": "dft", "known_error": "In our tests on 74 crystals, none a known magnet or with a U, 83 quadrupole couplings lay typically 10% from the measured ones, but small ones can be far off, and in four salts with nearly degenerate d orbitals Fe's Mössbauer splittings were mostly 1.6 to 3 times too large."}, "notes": ["The gradients are for atoms at rest. Vzz is the tensor's principal value of largest size. A coupling is the size of eQVzz/h, for the isotope's tabulated quadrupole moment Q (Stone, IAEA, INDC(NDS)-0833, 2021). A site's number counts its element's sites in the structure's order.", "The gradients are those of the magnetic state, whose order, uneven filling of the orbitals or slight distortion can give a site a gradient or an asymmetry that the structure's symmetry forbids. Where it makes a site's atoms differ, the largest is given. An NQR line leaves out the hyperfine field of that order, which would split it.", "The remaining notes are on the crystal's structure and ground state.", "r²SCAN can give a metal moments that are too large, or that the real one lacks, and can choose the wrong order."], "caution": "Some of these results are doubtful; see the notes after them.", "structure": {"cell": {"a": 3.877, "c": 18.218}, "sites": [["Ba", "2a", 0, 0, 0], ["Cd", "4e", 0, 0, 0.3252], ["F", "2b", 0, 0, 0.5], ["F", "4d", 0, 0.5, 0.25], ["F", "8g", 0, 0.5, 0.1073]], "relaxed_in": "r²SCAN", "starting_structure": "a calculated one from the Alexandria database"}, "values": {"sites": {"Ba": {"Vzz_1e21_V_per_m2": -3.21, "asymmetry": 0.0, "Vzz_axis": "along c", "isotope": "137Ba", "quadrupole_coupling_size_MHz": 18.3, "highest_NQR_line_MHz": 9.16}, "Cd": {"Vzz_1e21_V_per_m2": 0.97, "asymmetry": 0.0}, "F1": {"Vzz_1e21_V_per_m2": 12.1, "asymmetry": 0.0}, "F2": {"Vzz_1e21_V_per_m2": 0.1, "asymmetry": 0.0}, "F3": {"Vzz_1e21_V_per_m2": 7.08, "asymmetry": 0.85}}}, "ground_state": {"method": "r²SCAN", "program": "dft", "energy_above_hull_meV_per_atom": 51, "magnetic_order": "ferromagnetic"}, "notes_on_the_results": {"notes": ["At Cd, F1, F2 and F3, a coarser mesh of k-points may change the gradient by up to a quarter, or by 0.04 × 10²¹ V/m² where it is small.", "Where the asymmetry is near 1, Vzz's sign and axis say little.", "The remaining notes are on the crystal's structure and ground state.", "The crystal's carriers and moments are those of holes in its anions' p bands. A functional without exact exchange spreads such holes too far, and so can a hybrid on the same symmetric structure. A real crystal would probably trap them, on single anions or in bonds between two, and not be a magnetic metal."]}, "run_times": {"this_property": ["r²SCAN single point with electric field gradients, 2 runs (10 atoms, spin-polarised): 19 s (1,600 k-points) and 77 s (3,087 k-points) on 16 vCPUs."]}}